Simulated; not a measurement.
{"material": "amorphous Si₀.₆Nb₀.₄O₂.₂ on 4H-SiC", "family": "amorphous insulators on GaN and silicon carbide", "design": {"channel": "4H-SiC", "host": "Si", "guest": "Nb", "share": 0.4, "nitrogen": 0}, "what": "one cell of amorphous Si₀.₆Nb₀.₄O₂.₂", "formula": "Nb14O77Si21", "method": "Quenched from the melt with the learned potential PET-MAD, which also gave the vibrations, and relaxed with its cell in r²SCAN (our DFT code). The gap with vibrations is from one snapshot, so its difference from the gap at rest is noisy. A gap is at Γ. It passes over one filled level for every 20 anions, and up to as many empty ones that are spread over fewer than ten atoms. The optical permittivity is from r²SCAN in VASP.", "check_against_measurements": {"summary": "Barriers for holes were compared with 18 photoemission values from three groups, mostly of simple oxides on GaN. A change of insulator within one group's values was 0.63 eV off, against 1.03 eV for predicting no change, but among the metal oxides alone it was hardly better than predicting no change. Barriers for electrons failed the same check (1.6 eV off, no better than no change), and oxynitrides, the interface's own dipole and the other properties are unchecked.", "properties": {"barrier for holes": {"bar": "missed, with an error in a change of 0.63 eV, where 0.5 was allowed and predicting no change gives 1.03", "least_change_taken_as_resolved": "0.65 eV"}}, "failed": {"barrier for electrons": "an error in a change of 1.63 eV, against a bar of 0.50 and 1.60 for predicting no change"}}, "known_limit": "Against 12 measured cases on GaN and SiC, ten of this method's conduction edges were within about 0.8 eV, as often high as low. MgO's was about 3 eV too low, and that of an oxide of Al and Ti 1.5 eV too high. So a change in the barrier for electrons between insulators was no better than predicting none.", "caveats": ["By our own rule, a cell is partly crystallised if its cations' strongest Bragg peak is over half a perfect crystal's. Glassy ones have 0.15 to 0.4 of it, and some lie between.", "The hybrid's gaps of these glasses can miss those of real films by about 2 eV either way. Silica's is 9.9 eV against a measured 8.9 (Afanas'ev and Stesmans, 2000), and MgO's barriers on GaN are 2.3 eV for holes and 0.1 for electrons, against a measured 1.2 and 2.8 (Supardan and colleagues, 2019)."], "quench_ps": 13.8, "partly_crystallised": false, "density_g_cm3": 2.737, "optical_permittivity_zz": 2.646, "gap_ev": {"r2scan": 4.099, "hse06": 5.238, "dielectric_dependent_pbe0": 7.249, "dielectric_dependent_pbe0_with_vibrations": 6.786}, "cations": {"Nb": {"anions_around": 5.0, "median_bond_angstrom": 1.929}, "Si": {"anions_around": 4.0, "median_bond_angstrom": 1.621}}, "largest_force_left_ev_angstrom": 0.032, "structure_from_learned_potential": {"lattice_angstrom": [[12.385, 0.0, 0.0], [0.0, 12.385, 0.0], [0.0, 0.0, 12.385]], "sites_fractional": [["O", 0.6979, 0.317, 0.9802], ["O", 0.7289, 0.0551, 0.3697], ["O", 0.2048, 0.0158, 0.5895], ["Si", 0.3472, 0.4022, 0.3018], ["Nb", 0.1311, 0.7118, 0.7221], ["O", 0.2988, 0.6863, 0.141], ["O", 0.8628, 0.3287, 0.3611], ["Si", 0.7216, 0.4137, 0.0619], ["Si", 0.7969, 0.4068, 0.2807], ["O", 0.1709, 0.0945, 0.7906], ["Nb", 0.8839, 0.31, 0.6965], ["O", 0.9095, 0.6622, 0.0536], ["O", 0.9077, 0.4246, 0.7682], ["Nb", 0.5708, 0.0594, 0.3539], ["Si", 0.663, 0.0281, 0.1148], ["Nb", 0.3606, 0.2496, 0.5299], ["O", 0.0149, 0.5419, 0.4175], ["O", 0.3874, 0.7574, 0.3478], ["Si", 0.8163, 0.6318, 0.9703], ["O", 0.5536, 0.9391, 0.6849], ["O", 0.9629, 0.9688, 0.5081], ["O", 0.5766, 0.5281, 0.6976], ["Si", 0.5693, 0.4498, 0.2425], ["Si", 0.2224, 0.0364, 0.4621], ["O", 0.7692, 0.8519, 0.5851], ["O", 0.8334, 0.865, 0.3509], ["O", 0.0086, 0.2194, 0.71], ["Nb", 0.601, 0.3737, 0.6795], ["O", 0.8561, 0.5243, 0.2832], ["O", 0.4074, 0.0288, 0.8287], ["O", 0.7727, 0.5132, 0.9951], ["O", 0.3143, 0.8794, 0.7201], ["O", 0.8073, 0.212, 0.8042], ["O", 0.173, 0.866, 0.9674], ["O", 0.5446, 0.873, 0.8813], ["Si", 0.9882, 0.0703, 0.4248], ["Si", 0.0223, 0.6985, 0.1108], ["O", 0.1132, 0.0693, 0.3996], ["O", 0.0221, 0.1719, 0.9159], ["O", 0.9285, 0.048, 0.3108], ["O", 0.7376, 0.3347, 0.6304], ["Nb", 0.9558, 0.5525, 0.5591], ["O", 0.0157, 0.6587, 0.2356], ["O", 0.5907, 0.2941, 0.8032], ["O", 0.6557, 0.7256, 0.7488], ["O", 0.4631, 0.373, 0.2452], ["O", 0.509, 0.7166, 0.1329], ["Si", 0.0433, 0.1264, 0.7943], ["O", 0.2434, 0.3437, 0.2465], ["O", 0.7203, 0.7278, 0.959], ["O", 0.5937, 0.0968, 0.2045], ["O", 0.6062, 0.9242, 0.4536], ["O", 0.2582, 0.9192, 0.4125], ["O", 0.0887, 0.024, 0.0847], ["O", 0.1996, 0.6831, 0.8429], ["Nb", 0.6881, 0.1943, 0.8897], ["Nb", 0.6133, 0.8543, 0.5763], ["O", 0.3047, 0.1336, 0.44], ["Nb", 0.8852, 0.8417, 0.4917], ["O", 0.2557, 0.2931, 0.6086], ["O", 0.4444, 0.7039, 0.6965], ["Si", 0.3562, 0.7855, 0.6416], ["O", 0.5943, 0.7023, 0.5581], ["O", 0.5874, 0.928, 0.0823], ["O", 0.7037, 0.1036, 0.0158], ["O", 0.6122, 0.0769, 0.8266], ["O", 0.0756, 0.3114, 0.3794], ["O", 0.8469, 0.6499, 0.8406], ["O", 0.1229, 0.6604, 0.0388], ["O", 0.0278, 0.8288, 0.1249], ["Si", 0.114, 0.3411, 0.2565], ["Si", 0.7561, 0.7478, 0.8309], ["Si", 0.9618, 0.3028, 0.4415], ["Si", 0.9446, 0.9032, 0.8153], ["O", 0.6712, 0.4102, 0.3167], ["O", 0.3285, 0.5314, 0.2868], ["Nb", 0.4907, 0.8209, 0.0216], ["Si", 0.379, 0.8729, 0.4072], ["O", 0.9688, 0.9091, 0.9423], ["Nb", 0.2596, 0.7407, 0.0021], ["O", 0.244, 0.7206, 0.6154], ["Nb", 0.4108, 0.655, 0.2404], ["O", 0.9654, 0.0225, 0.7672], ["O", 0.3597, 0.8715, 0.0572], ["O", 0.8022, 0.368, 0.1554], ["Nb", 0.2953, 0.0385, 0.7185], ["O", 0.3549, 0.3637, 0.4245], ["O", 0.3855, 0.1223, 0.6398], ["Si", 0.9858, 0.5456, 0.2895], ["O", 0.7723, 0.9807, 0.1743], ["O", 0.6117, 0.4542, 0.1186], ["O", 0.9519, 0.379, 0.5516], ["O", 0.056, 0.4548, 0.2282], ["O", 0.4973, 0.3219, 0.5942], ["O", 0.4486, 0.9618, 0.3437], ["O", 0.0676, 0.2552, 0.17], ["Si", 0.0667, 0.9087, 0.0299], ["O", 0.4164, 0.8409, 0.5345], ["O", 0.5348, 0.5691, 0.2811], ["O", 0.3927, 0.7098, 0.9415], ["Si", 0.5661, 0.6555, 0.679], ["Si", 0.8131, 0.9884, 0.2969], ["Nb", 0.1061, 0.1709, 0.0464], ["O", 0.9641, 0.7222, 0.5207], ["O", 0.5258, 0.1678, 0.43], ["O", 0.9467, 0.1796, 0.4836], ["O", 0.0511, 0.5922, 0.6784], ["O", 0.2372, 0.1963, 0.0149], ["O", 0.8193, 0.5678, 0.5729], ["O", 0.8199, 0.8593, 0.8014], ["O", 0.0275, 0.8224, 0.7492], ["Si", 0.5264, 0.9797, 0.8105]]}, "structure_after_r2scan": {"lattice_angstrom": [[12.131, 0.013, 0.195], [0.013, 12.442, 0.145], [0.195, 0.145, 12.557]], "sites_fractional": [["O", 0.6928, 0.3181, 0.986], ["O", 0.7412, 0.0515, 0.3628], ["O", 0.2078, 0.0188, 0.5936], ["Si", 0.3437, 0.4029, 0.2957], ["Nb", 0.126, 0.7173, 0.7244], ["O", 0.2917, 0.7018, 0.1503], ["O", 0.8531, 0.311, 0.3489], ["Si", 0.7241, 0.4169, 0.0585], ["Si", 0.7949, 0.402, 0.2766], ["O", 0.167, 0.0951, 0.7909], ["Nb", 0.8826, 0.3105, 0.6826], ["O", 0.9023, 0.6596, 0.0633], ["O", 0.919, 0.4393, 0.7207], ["Nb", 0.5806, 0.0587, 0.3542], ["Si", 0.6722, 0.0257, 0.1151], ["Nb", 0.359, 0.2509, 0.5265], ["O", 0.0178, 0.535, 0.4243], ["O", 0.3878, 0.7547, 0.3566], ["Si", 0.8175, 0.6335, 0.9731], ["O", 0.5637, 0.944, 0.6873], ["O", 0.9716, 0.9564, 0.5011], ["O", 0.5746, 0.527, 0.7025], ["Si", 0.5674, 0.4551, 0.2368], ["Si", 0.2289, 0.0363, 0.4672], ["O", 0.7749, 0.8456, 0.5875], ["O", 0.8394, 0.8577, 0.349], ["O", 0.006, 0.2193, 0.704], ["Nb", 0.592, 0.3735, 0.6846], ["O", 0.8558, 0.5156, 0.2944], ["O", 0.4108, 0.0307, 0.826], ["O", 0.7805, 0.5101, 0.9837], ["O", 0.3191, 0.8843, 0.7215], ["O", 0.808, 0.2297, 0.8069], ["O", 0.1705, 0.875, 0.9801], ["O", 0.5515, 0.8758, 0.8826], ["Si", 0.9936, 0.06, 0.4195], ["Si", 0.0144, 0.6987, 0.1195], ["O", 0.1224, 0.0731, 0.4023], ["O", 0.0186, 0.1859, 0.9111], ["O", 0.9443, 0.0363, 0.3041], ["O", 0.7298, 0.331, 0.6315], ["Nb", 0.9566, 0.5405, 0.5681], ["O", 0.0101, 0.6576, 0.2431], ["O", 0.5839, 0.2954, 0.8097], ["O", 0.6575, 0.7189, 0.7556], ["O", 0.4605, 0.378, 0.2335], ["O", 0.5061, 0.718, 0.1369], ["Si", 0.0385, 0.1313, 0.7953], ["O", 0.2436, 0.34, 0.2416], ["O", 0.7136, 0.7232, 0.9628], ["O", 0.6009, 0.0928, 0.2043], ["O", 0.6157, 0.9273, 0.4582], ["O", 0.2624, 0.9177, 0.4226], ["O", 0.0584, 0.0277, 0.0791], ["O", 0.1917, 0.6965, 0.8466], ["Nb", 0.6874, 0.1989, 0.894], ["Nb", 0.6165, 0.8552, 0.5793], ["O", 0.3174, 0.1298, 0.4415], ["Nb", 0.8904, 0.831, 0.4885], ["O", 0.2416, 0.2868, 0.5956], ["O", 0.4459, 0.7072, 0.7031], ["Si", 0.3584, 0.7888, 0.6466], ["O", 0.6015, 0.7023, 0.5649], ["O", 0.5963, 0.9268, 0.0817], ["O", 0.7123, 0.1038, 0.0154], ["O", 0.6197, 0.0797, 0.8296], ["O", 0.0689, 0.2992, 0.3679], ["O", 0.8555, 0.6617, 0.8474], ["O", 0.1195, 0.6647, 0.0464], ["O", 0.0139, 0.8287, 0.1297], ["Si", 0.1114, 0.3392, 0.249], ["Si", 0.753, 0.7503, 0.8366], ["Si", 0.9513, 0.2872, 0.4293], ["Si", 0.9375, 0.9059, 0.817], ["O", 0.6654, 0.4072, 0.3096], ["O", 0.3198, 0.5316, 0.2825], ["Nb", 0.4962, 0.8235, 0.0241], ["Si", 0.385, 0.87, 0.4129], ["O", 0.9614, 0.8975, 0.942], ["Nb", 0.2566, 0.7478, 0.009], ["O", 0.245, 0.7275, 0.6192], ["Nb", 0.4044, 0.6589, 0.2445], ["O", 0.956, 0.0296, 0.7788], ["O", 0.3645, 0.8793, 0.055], ["O", 0.8062, 0.3746, 0.1506], ["Nb", 0.2971, 0.0419, 0.7195], ["O", 0.3555, 0.3625, 0.4167], ["O", 0.388, 0.1285, 0.6404], ["Si", 0.987, 0.5425, 0.2997], ["O", 0.7833, 0.9765, 0.1716], ["O", 0.6159, 0.4681, 0.1154], ["O", 0.9395, 0.3632, 0.5348], ["O", 0.0586, 0.4573, 0.2311], ["O", 0.486, 0.3283, 0.6012], ["O", 0.4586, 0.957, 0.3475], ["O", 0.0644, 0.2627, 0.1587], ["Si", 0.0525, 0.9087, 0.0328], ["O", 0.4252, 0.8408, 0.5384], ["O", 0.53, 0.5701, 0.2812], ["O", 0.3926, 0.7124, 0.95], ["Si", 0.5687, 0.6549, 0.6843], ["Si", 0.8248, 0.9799, 0.292], ["Nb", 0.0971, 0.1711, 0.0417], ["O", 0.9692, 0.7134, 0.5211], ["O", 0.5383, 0.1686, 0.4275], ["O", 0.9381, 0.1646, 0.4749], ["O", 0.0543, 0.5968, 0.6788], ["O", 0.2344, 0.1781, 0.0122], ["O", 0.8189, 0.5667, 0.5691], ["O", 0.8094, 0.8656, 0.8058], ["O", 0.0206, 0.8309, 0.7446], ["Si", 0.5334, 0.9827, 0.8108]]}, "run_times": ["r²SCAN and HSE06 on the channel's crystal in our DFT code (8 atoms): 8 s on 16 vCPUs (Intel Xeon).", "melt, quench and vibrations of the glass with PET-MAD, 6 runs (112 atoms): 2,250 to 2,415 s each on 4 vCPUs (AMD EPYC).", "r²SCAN relaxation of the glass in our DFT code, 6 runs (112 atoms): 151 to 645 s each on 16 vCPUs (AMD EPYC, Intel Xeon).", "levels of the glass in our DFT code, once with HSE06 and twice with dielectric-dependent PBE0, 6 runs (112 atoms): 336 to 1,456 s each on 16 vCPUs (AMD EPYC, Intel Xeon).", "melt and quench of the insulator on the channel with PET-MAD, 10 runs (276 atoms): 1,371 to 2,962 s each on 16 vCPUs (AMD EPYC).", "r²SCAN relaxation of the stack in our DFT code, 10 runs (372 atoms): 212 to 426 s each on 16 vCPUs (Intel Xeon)."]}